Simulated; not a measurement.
{"formula": "CdSnAs2", "space_group": "I-42d", "property": "relaxed structure and ground state", "method": {"name": "SCAN", "program": "VASP 6.6.1", "in_general": "The crystal is relaxed with density functional theory in VASP, a plane-wave PAW code, using SCAN, a meta-GGA functional, with spin. DFT starts from a learned potential's guess (PET-MAD or PET-OMat) where that lies near the starting structure, and from the starting structure too where the guess goes far. A few collinear magnetic orders are tried wherever a moment survives, and the relaxation keeps the starting symmetry unless such an order lowers it. All this is at 0 K, for perfectly ordered crystals, without zero-point energy, spin–orbit coupling, a Hubbard U or long-range dispersion forces. VASP gives the energies, forces and stresses, and our own optimiser moves the atoms and the cell, with the stress corrected for the finite cutoff."}, "values": {"volume_Å3_per_atom": 28.21, "density_g_per_cm3": 5.61, "formation_energy_eV_per_atom": -0.148, "band_gap_eV": 0.0, "magnetic_order": "none"}, "structure": {"cell": {"a": 6.127, "c": 12.026}, "sites": [["Cd", "4a", 0, 0, 0], ["Sn", "4b", 0, 0, 0.5], ["As", "8d", 0.2522, 0.25, 0.125]], "relaxed_in": "SCAN", "starting_structure": "a calculated one from the Materials Project", "before_relaxation": {"space_group": "I-42d", "cell": {"a": 6.146, "c": 12.042}, "sites": [["Cd", "4a", 0, 0, 0], ["Sn", "4b", 0, 0, 0.5], ["As", "8d", 0.2546, 0.25, 0.125]]}}, "notes_on_the_results": {"notes": ["Relaxed CdSnAs₂: space group I-42d, 8 atoms in the primitive cell, 28.21 Å³ per atom, 5.61 g/cm³", "Neighbours: Cd has 4 As at 2.64 Å [CdAs₄ tetrahedron]. Sn has 4 As at 2.63 Å [SnAs₄ tetrahedron]. As has 2 Sn at 2.63 Å and 2 Cd at 2.64 Å.", "Formation energy: −0.148 eV per atom, from hcp Cd (space group P6_3/mmc), grey Sn (space group Fd-3m) and grey As (space group R-3m).", "Magnetism: no moments survive from a start with parallel spins.", "Band gap (SCAN): none, or under 0.05 eV, as the valence and conduction bands touch or nearly do. They are at most 0.01 eV apart, and the search goes no further. The density of states at the Fermi level, averaged over about 0.1 eV, is under 0.02 per eV per atom."]}, "run_times": {"this_calculation": ["VASP, SCAN single point, 3 runs (8 atoms): from 2.6 min (3×3×3 k-mesh, spin-polarised, light settings) to 4.0 min (128 k-points) on 4 vCPUs (Intel Xeon), summing to 9.8 min.", "The learned potential PET-OMat, finite-difference Hessian to precondition DFT's relaxation (8 atoms): 11 s on 4 vCPUs (AMD EPYC).", "VASP, SCAN relaxation (8 atoms, 75 k-points, 3 steps): 3.6 min on 16 vCPUs (AMD EPYC).", "VASP, SCAN single point with band energies (8 atoms, 5×5×5 k-mesh, bands at 314 k-points): 15 min on 16 vCPUs (AMD EPYC).", "Together these used 5.6 vCPU-hours."]}}